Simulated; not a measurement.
{"formula": "MgPd2Sb2", "space_group": "Pmmn", "property": "band gap", "method": {"name": "HSE06, without phonons or spin–orbit coupling", "program": "dft", "known_error": "In our tests HSE06 closed several narrow gaps, of up to 0.3 eV, and an optical one of 0.75 eV. A zero can also be false where the real crystal has a lower symmetry."}, "structure": {"origin_choice": 2, "cell": {"a": 4.516, "b": 4.649, "c": 9.734}, "sites": [["Mg", "2a", 0.25, 0.25, 0.1718], ["Pd", "2b", 0.25, 0.75, 0.3337], ["Pd", "2b", 0.25, 0.75, 0.9915], ["Sb", "2a", 0.25, 0.25, 0.4882], ["Sb", "2a", 0.25, 0.25, 0.8378]], "relaxed_in": "r²SCAN", "starting_structure": "a calculated one from the Alexandria database"}, "values": {"band_gap_eV": 0.0, "band_gap_with_spin_orbit_eV": null}, "ground_state": {"method": "r²SCAN", "program": "dft", "energy_above_hull_meV_per_atom": 119, "band_gap_eV": 0.0, "band_gap_with_spin_orbit_eV": 0.0, "magnetic_order": "none"}, "notes_on_the_results": {"notes": ["HSE06 with spin–orbit coupling wasn't run, since so plain a metal would have no gap with it either."]}, "run_times": {"this_property": ["HSE06 single point with band energies (10 atoms, 72 k-points, bands at 11 k-points): 57 s on 16 vCPUs (Intel Xeon)."]}}